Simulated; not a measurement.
{"formula": "GeNbS2", "space_group": "P6_3/mmc", "property": "plasma frequency and Fermi velocity", "method": {"name": "r²SCAN", "program": "The DFT code and BoltzTraP2 26.3.1", "known_error": "In our tests on 28 metals, its plasma frequencies missed the measured ones by 13% in the median and were mostly too high, most of all in the magnets Fe and FeSn, at 1.7 and 2.6 times the measured."}, "notes": ["BoltzTraP2 interpolated the bands from 735 irreducible k-points. The sums over the Fermi surface are at 300 K, without spin–orbit coupling. The plasma frequency is Drude's, unscreened. All electrons are taken to have one mean free path λ, which isn't calculated. Correlations that make electrons heavier are left out."], "values": {"plasma_frequency_eV": 3.9, "rms_fermi_velocity_1e5_m_per_s": 6.24, "resistivity_times_mean_free_path_1e-16_ohm_m2": 23.3, "lowest_plasma_frequency_eV": 2.15, "highest_plasma_frequency_eV": 4.52, "resistivity_times_mean_free_path_along_best_axis_1e-16_ohm_m2": 17.8, "resistivity_times_mean_free_path_along_worst_axis_1e-16_ohm_m2": 60.8}, "structure": {"cell": {"a": 3.284, "c": 16.769}, "sites": [["Ge", "2a", 0, 0, 0], ["Nb", "2c", "1/3", "2/3", 0.25], ["S", "4e", 0, 0, 0.1562]], "relaxed_in": "r²SCAN", "starting_structure": "a calculated one from the Alexandria database"}, "ground_state": {"method": "r²SCAN", "program": "dft", "energy_above_hull_meV_per_atom": 134, "magnetic_order": "none"}, "notes_on_the_results": {"notes": ["The plasma frequency is 4.52 eV in the ab plane and 2.15 along c, with a root mean square of 3.90. On their own k-mesh, these sums have 0.29 states per eV and atom at the Fermi level.", "The resistivity times λ is 17.8 × 10⁻¹⁶ Ω m² in the ab plane and 60.8 along c, with a harmonic mean of 23.3."]}, "run_times": {"this_property": ["r²SCAN single point with band energies, 2 runs (8 atoms, 432 k-points): 19 s (bands at 48 k-points) and 23 s (bands at 132 k-points) on 4 vCPUs (Intel Xeon).", "r²SCAN single point with band energies, 5 runs (8 atoms, 432 k-points): from 11 s to 23 s (both of those: bands at 320 k-points) on 16 vCPUs (Intel Xeon), summing to 77 s.", "BoltzTraP2, band interpolation and Boltzmann transport, 4 runs (8 atoms, 6 bands): from 11 s (48 irreducible k-points) to 17 s (735 irreducible k-points) on 4 vCPUs, summing to 52 s.", "Together these used 27 vCPU-minutes."]}}